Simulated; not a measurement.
{"formula": "LiPr2(CN2)2F3", "space_group": "C2/c", "property": "electric field gradients and quadrupole couplings", "method": {"name": "r²SCAN", "program": "our DFT code", "known_error": "In our tests on 74 crystals, 83 quadrupole couplings of various elements lay typically 10% from the measured ones, and within 25% four times in five, though small ones can be far off."}, "notes": ["The gradients are for atoms at rest. Vzz is the tensor's principal value of largest size. A coupling is the size of eQVzz/h, for the isotope's tabulated quadrupole moment Q (Stone, IAEA, INDC(NDS)-0833, 2021). A site's number counts its element's sites in the structure's order.", "Any hyperfine field from the 4f moments of Pr is left out.", "The remaining notes are on the crystal's structure and ground state.", "Pr is calculated as trivalent, with its 4f electrons held in the core, so their moment and levels are left out. Its PAW file is pslibrary's, regenerated with an added f projector that was set by agreement with VASP.", "Pr's filled 4f level can really lie above the anions' bands, and narrow the gap greatly.", "The gap in r²SCAN is usually too narrow, unless a real 4f level lies inside it."], "caution": "Some of these results are doubtful; see the notes after them.", "structure": {"cell": {"a": 11.631, "b": 6.591, "c": 8.531, "beta": 115.26}, "sites": [["Li", "4e", 0, 0.0947, 0.25], ["Pr", "8f", 0.2133, 0.4953, 0.3322], ["C", "8f", 0.0241, 0.2504, 0.9528], ["N", "8f", 0.086, 0.2017, 0.6331], ["N", "8f", 0.1364, 0.2997, 0.0362], ["F", "4e", 0, 0.3929, 0.25], ["F", "8f", 0.1862, 0.1227, 0.3654]], "relaxed_in": "r²SCAN", "starting_structure": "a calculated one from the Materials Project"}, "values": {"sites": {"Li": {"Vzz_1e21_V_per_m2": 0.23, "asymmetry": 0.54, "isotope": "7Li", "quadrupole_coupling_size_MHz": 0.227, "highest_NQR_line_MHz": 0.119}, "Pr": {"Vzz_1e21_V_per_m2": null}, "C": {"Vzz_1e21_V_per_m2": -4.08, "asymmetry": 0.13}, "N1": {"Vzz_1e21_V_per_m2": 0.8, "asymmetry": 0.63, "Vzz_axis": "at 15° to its shortest bond (to C)", "isotope": "14N", "quadrupole_coupling_size_MHz": 0.397, "highest_NQR_line_MHz": 0.36}, "N2": {"Vzz_1e21_V_per_m2": 1.94, "asymmetry": 0.52, "Vzz_axis": "towards a neighbouring C", "isotope": "14N", "quadrupole_coupling_size_MHz": 0.96, "highest_NQR_line_MHz": 0.845}, "F1": {"Vzz_1e21_V_per_m2": 2.97, "asymmetry": 0.98}, "F2": {"Vzz_1e21_V_per_m2": 2.02, "asymmetry": 0.1}}}, "ground_state": {"method": "r²SCAN", "program": "our DFT code", "energy_above_hull_meV_per_atom": 0, "magnetic_order_without_4f_moments": "none"}, "notes_on_the_results": {"notes": ["In 10²¹ V/m², Vzz comes out as +4.84 (asymmetry 0.58) at Pr. That isn't given as a value, since the 4f electrons are frozen as a round shell, which leaves out their own gradient.", "By Löwdin's projections, N1's p orbital along the axis of Vzz holds 1.35 electrons, and the two across it 1.40 each on average; N2's p orbital along the axis of Vzz holds 1.32 electrons, and the two across it 1.41 each on average. These counts move charge from anions to cations, so they compare only between sites with like neighbours, and to about 0.03 electron. In our tests an imbalance of under 0.2 electron followed the gradient poorly.", "Where the asymmetry is near 1, Vzz's sign and axis say little."]}, "run_times": {"this_property": ["Our DFT code, r²SCAN single point with electric field gradients (24 atoms, 144 k-points): 11 s on 16 vCPUs (AMD EPYC).", "Our DFT code, r²SCAN single point (24 atoms, 144 k-points): 14 s on 16 vCPUs (AMD EPYC).", "Together these used 6.7 vCPU-minutes."]}}